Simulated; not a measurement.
{"series": "Selective deposition: HfCp₂Cl₂ [dichlorobis(cyclopentadienyl)hafnium], after each inhibitor, on two surfaces. The first is bare Cu(111), and the second is amorphous SiO₂ with 4.1 OH per nm²", "what_changes": "the inhibitor", "about": "These values are gathered from the members' own records, and the series may have further members that aren't given here. A pair of members is compared in the methods that have both. The methods disagree on it if two put it in opposite orders, each by more than any stated margin, and it's otherwise too close to tell if one is within that margin. Signs are counted likewise. A percentage is null where the mean size is within the margin. Agreement between methods doesn't show that they're right.", "quantities": [{"quantity": "the inhibitor's binding energy on the first clean surface less that on the second, in eV, which is negative where the first binds it more strongly", "methods_and_checks": ["Plane-wave PAW DFT, on periodic slabs. Learned potentials quenched any glass and proposed the poses and paths, and r²SCAN+rVV10 refined the lowest, so it gives the structures, bond lengths and charges. The other functionals' energies are single points on those structures, with hybrids only where the slab has a gap. A lower pose or path may exist, and only a few sorts of first reaction were searched. This method's transition states missed our check against measurements: r²SCAN+rVV10 put 18 of 19, mostly of small molecules on silicon and metals, lower against the gas than experiments do, and was off by 0.38 eV on average (76% of their mean size, or 3.7 decades in a rate at 250 °C), and rev-vdW-DF2 by 0.30 eV (59%). A second check judged r²SCAN+rVV10's mean errors by pass marks that we fixed beforehand. Its measurements are mostly of small molecules, and its desorptions mostly of weakly bound ones, near 200 K. The 55 free-energy barriers to desorption from metals were 22% off, mostly too high, which passes, but is no better than guessing one value for all (rev-vdW-DF2 was 30% off, mostly too low, and misses). Without Au and Ag r²SCAN+rVV10's error is 32%, which would miss. The 31 on bare oxides and graphite were 18% off, which passes (rev-vdW-DF2 was 29% off, and misses). The 20 prefactors of desorption were 1.5 decades off, mostly too high, which only just passes, but is no better than guessing one value for all. The 16 free-energy barriers to a first reaction on metals were 26% off, mostly too low, which misses (rev-vdW-DF2 was 26% off, mostly too low, and misses). The 14 free-energy barriers to a layer's decomposition on metals were 51% off, mostly too high, which misses, and is no better than guessing one value for all (rev-vdW-DF2 was 50% off, and misses). The worst was four times too high, in a perfect layer that left its fragments no free site, and 3 more layers gave no value. The 10 chances that a precursor reacts at a collision were 4.2 decades off, too high in 8, which misses, and is no better than guessing one value for all (rev-vdW-DF2 was 4.0 decades off, too high in 8, and misses). About half of those references are our estimates from the dose that saturates a face, whereas the calculation is for its best site. The 12 chances that H₂ or CH₄ reacts at a collision with a metal were 1.6 decades off, too high in 12, which passes (rev-vdW-DF2 was 1.0 decades off, too high in 10, and passes). The 43 full layers' densities were 27% off, which misses. On metals the outcome was right for 42 of 43 molecules that react on heating, and 18 of 27 that leave whole, which misses. Another 5 of its slowest cases hadn't ended. No rate was checked for a precursor of Mo, Ru or Hf, on a native oxide, or for any precursor on a layer. These are calculated steps on ideal slabs, and no forecast of whether or where a film grows, even where the methods agree. A rule that we built on such steps called 22 of 50 published cases of selective deposition rightly (44%), where always saying “no selectivity” gets 25."], "members": [{"member": "AcOH [acetic acid]", "r²SCAN+rVV10": 0.43, "rev-vdW-DF2": 0.58, "optB88-vdW": 0.66}, {"member": "BuSH [butanethiol]", "r²SCAN+rVV10": -0.2, "rev-vdW-DF2": -0.01, "optB88-vdW": 0.15}, {"member": "Hacac [acetylacetone (enol)]", "r²SCAN+rVV10": 0.34, "rev-vdW-DF2": 0.53, "optB88-vdW": 0.63}, {"member": "SiMe₂(NMe₂)₂ [bis(dimethylamino)dimethylsilane]", "r²SCAN+rVV10": 0.14, "rev-vdW-DF2": 0.46, "optB88-vdW": 0.51}, {"member": "SiMe₃(NMe₂) [(dimethylamino)trimethylsilane]", "r²SCAN+rVV10": 0.15, "rev-vdW-DF2": 0.4, "optB88-vdW": 0.49}, {"member": "aniline", "r²SCAN+rVV10": -0.05, "rev-vdW-DF2": 0.17, "optB88-vdW": 0.34}], "agreement": {"margin": 0.05, "all methods": {"on_each_member's_sign": {"agree": 4, "disagree": 1, "too_close_to_tell": 1}, "on_each_pair's_order": {"agree": 13, "disagree": 0, "too_close_to_tell": 2}}, "rev-vdW-DF2 against r²SCAN+rVV10": {"on_each_member's_sign": {"agree": 4, "disagree": 0, "too_close_to_tell": 2}, "on_each_pair's_order": {"agree": 13, "disagree": 0, "too_close_to_tell": 2}, "mean_difference": 0.22, "mean_absolute_difference_as_percent_of_the_mean_size": 100.8, "mean_absolute_difference_in_changes_between_members_as_percent_of_their_mean_size": 24.5}, "optB88-vdW against r²SCAN+rVV10": {"on_each_member's_sign": {"agree": 4, "disagree": 1, "too_close_to_tell": 1}, "on_each_pair's_order": {"agree": 13, "disagree": 0, "too_close_to_tell": 2}, "mean_difference": 0.328, "mean_absolute_difference_as_percent_of_the_mean_size": 150.4, "mean_absolute_difference_in_changes_between_members_as_percent_of_their_mean_size": 24.2}}}]}